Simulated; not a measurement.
{"formula": "Ca3Zn2Ga3", "space_group": "Cmcm", "property": "plasma frequency and Fermi velocity", "method": {"name": "r²SCAN", "program": "The DFT code and BoltzTraP2 26.3.1", "known_error": "In our tests on 28 metals, its plasma frequencies missed the measured ones by 13% in the median and were mostly too high, most of all in the magnets Fe and FeSn, at 1.7 and 2.6 times the measured."}, "notes": ["BoltzTraP2 interpolated the bands from 303 irreducible k-points. The sums over the Fermi surface are at 300 K, without spin–orbit coupling. The plasma frequency is Drude's, unscreened. All electrons are taken to have one mean free path λ, which isn't calculated. Correlations that make electrons heavier are left out."], "structure": {"cell": {"a": 4.419, "b": 10.749, "c": 14.859}, "sites": [["Ca", "4c", 0, 0.1231, 0.25], ["Ca", "8f", 0, 0.4062, 0.1078], ["Zn", "8f", 0, 0.2977, 0.5972], ["Ga", "4c", 0, 0.8294, 0.25], ["Ga", "8f", 0, 0.1121, 0.038]], "relaxed_in": "r²SCAN", "starting_structure": "a calculated one from the Alexandria database"}, "values": {"plasma_frequency_eV": 3.59, "rms_fermi_velocity_1e5_m_per_s": 4.55, "resistivity_times_mean_free_path_1e-16_ohm_m2": 18.9, "lowest_plasma_frequency_eV": 2.89, "highest_plasma_frequency_eV": 4.53, "resistivity_times_mean_free_path_along_best_axis_1e-16_ohm_m2": 11.7, "resistivity_times_mean_free_path_along_worst_axis_1e-16_ohm_m2": 27.8}, "ground_state": {"method": "r²SCAN", "program": "dft", "energy_above_hull_meV_per_atom": 22, "magnetic_order": "none"}, "notes_on_the_results": {"notes": ["The plasma frequency is 4.53 eV along a, 3.14 along c and 2.89 along b, with a root mean square of 3.59. On their own k-mesh, these sums have 0.53 states per eV and atom at the Fermi level.", "The resistivity times λ is 11.7 × 10⁻¹⁶ Ω m² along a, 26.8 along b and 27.8 along c, with a harmonic mean of 18.9."]}, "run_times": {"this_property": ["r²SCAN single point with band energies, 5 runs (16 atoms, 180 k-points): from 17 s (bands at 60 k-points) to 54 s (bands at 320 k-points) on 16 vCPUs (AMD EPYC), summing to 3.3 min.", "BoltzTraP2, band interpolation and Boltzmann transport, 3 runs (16 atoms, 8 bands): from 4 s (60 irreducible k-points) to 4 s (303 irreducible k-points) on 4 vCPUs (AMD EPYC), summing to 12 s.", "Together these used 53 vCPU-minutes."]}}